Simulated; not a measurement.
{"property": "binding energies and charge levels of a defect pair", "host": "wurtzite GaN", "formula": "GaN", "space_group": "P6_3mc", "defect": "S on a site of N next to an interstitial F", "symbol": "S_N–F_i", "method": "The defects' values and the gaps are calculated by DFT, and not measured. The main ones are the hybrid HSE06's, with r²SCAN's beside them where those were obtained. The program is the DFT code, a plane-wave PAW code, at 420 eV, with one mean-value k-point in each supercell. In every functional the cell is held at r²SCAN's lattice, and the host's sites and the distances between them are r²SCAN's. At each charge r²SCAN relaxed many starts in the small cell (sites, bonds made or broken, spins and random moves), and the best of those in the main cell. HSE06 then relaxed the best few at the charges that might be stable, with further starts where a carrier might settle on one atom. Charged cells have Kumagai and Oba's correction (Phys. Rev. B 89, 195205), by our own code, with the static permittivity. Band edges are the perfect crystal's in the same functional, a hybrid's from a coarse mesh plus r²SCAN's change to a fine one, and they aren't shifted to the measured gap. As a check of the size, r²SCAN's lowest structures were relaxed again in the large cell. There is no spin–orbit coupling, dispersion term or vibrational energy. Each run's spin is collinear and fixed. Open shells with no net spin were tried only on dangling bonds in a covalent crystal, or where some moments had turned over by themselves. Holes on separate anions were mostly tried only with parallel spins, so their net spin is undecided.", "known_error": "Against 60 measured levels of pairs, most of them in Si and none a deep one in an oxide, this method's HSE06 missed by 0.09 eV on average and by at most 0.42, so close levels or spins may be in the wrong order, and 14 of the 60 came out metastable or at or beyond a band's edge. Against 18 measured binding energies HSE06 missed by 0.21 eV on average and by at most 0.74, nearly always binding too strongly. Other functionals' values weren't checked against measurements. Levels in wide-gap oxides and nitrides are probably less sure, since they move with the share of exact exchange. The large cell moved about 95% of r²SCAN's levels and bindings by 0.09 eV or less, though it tends to move a layered host's further. Searching 61 defects again, with three times the random moves, found a lower state in HSE06 for 5 of them, by 0.2 to 0.5 eV, and at 7 of 183 stable charges.", "definitions": "The two parts are nearest neighbours of their kinds of site, and an interstitial lies beside its partner or on an atom beside it. A binding energy is the separate parts' energy less the pair's, so it's positive where they attract. At a fixed charge the parts share it in the cheapest way that their counted states allow, which may leave a hole (h⁺) or an electron (e⁻) to the crystal. At a given Fermi level each has its own stable charge, and electrons come and go at that level. A neutral defect is the lowest of its neutral state and its charged ones with their carriers given to the crystal, at the band's edge or self-trapped. Each charge has the lowest sites, shape and spin that were found for it, so a level may join states on unlike sites. Levels are thermodynamic. Stable charges, structures and unlabelled values are HSE06's. A level at or just beyond an edge is of a localised state, and may lie inside the real gap, above all where HSE06's is too narrow. Another functional's values are for the same charges, from its own valence band, and may lie outside its own gap. They're left out where no such state was obtained in it, or its lowest isn't counted. A state isn't counted if a carrier has over 30% of its weight spread on the far half of the atoms, so shallow, hydrogen-like levels are missing, and such a donor or acceptor shows as charged across the gap. Nor is one in which the host breaks down at an extreme charge, by joining its anions with more holes than the parts bring or by further atoms leaving their sites, though most that have a milder charge's shape do count, as do most pairs with v_O at +2. Such states weren't searched in full. A state's energy is its cell's less the perfect cell's, with its electrons exchanged at the valence band's top and no reservoir for its atoms. Its nearest atoms are in Å from its middle. An atom's moment is the spin in its share of the cell, which can be a neighbour's dangling bond's. A small v is a vacancy.", "notes_with_values_in_HSE06_unless_they_name_another_method": ["Some of these results are doubtful; see the notes after them."], "band_gap_eV": {"HSE06": 3.2, "r2SCAN": 2.35}, "binding_energies": {"at_fixed_charge": [{"reaction": "S_N(+1) + F_i(+1) → S_N–F_i(+2)", "binding_eV": {"HSE06": 0.09, "r2SCAN": 0.08, "r2SCAN_in_the_large_cell": 0.12}}, {"reaction": "S_N(+1) + F_i(-1) → S_N–F_i(0)", "binding_eV": {"HSE06": 0.61, "r2SCAN": 0.59, "r2SCAN_in_the_large_cell": 0.59}}], "by_fermi_level_in_HSE06": [{"fermi_level": "the valence band's top", "reaction": "S_N(+1) + F_i(+1) → S_N–F_i(+2)", "binding_eV": {"HSE06": 0.09}}, {"fermi_level": "mid-gap", "reaction": "S_N(+1) + F_i(-1) → S_N–F_i(0)", "binding_eV": {"HSE06": 0.61}}, {"fermi_level": "the conduction band's bottom", "reaction": "S_N(+1) + F_i(-1) → S_N–F_i(0)", "binding_eV": {"HSE06": 0.61}}], "between_neutral_defects_in_HSE06": {"binding_eV": {"HSE06": 3.14}, "with_their_carriers_in_the_crystal": ["S_N(+1)"]}}, "stable_charges_in_HSE06": [2, 0], "charge_transition_levels": [{"transition": "(+2/0)", "above_valence_band_eV": {"HSE06": 0.47, "r2SCAN": -0.15, "r2SCAN_in_the_large_cell": -0.14}, "below_conduction_band_in_HSE06_eV": 2.73}], "levels_of_metastable_charges_between": [{"transition": "(+2/+1)", "above_valence_band_eV": {"HSE06": 0.92, "r2SCAN": 0.18}, "below_conduction_band_in_HSE06_eV": 2.28}, {"transition": "(+1/0)", "above_valence_band_eV": {"HSE06": 0.01, "r2SCAN": -0.48}, "below_conduction_band_in_HSE06_eV": 3.18}], "parts_alone": {"S_N": {"stable_charges_in_HSE06": [1], "charge_transition_levels": []}, "F_i": {"stable_charges_in_HSE06": [1, -1], "charge_transition_levels": [{"transition": "(+1/-1)", "above_valence_band_eV": {"HSE06": 0.73, "r2SCAN": 0.1, "r2SCAN_in_the_large_cell": 0.1}, "below_conduction_band_in_HSE06_eV": 2.47}], "levels_of_metastable_charges_between": [{"transition": "(+1/0)", "above_valence_band_eV": {"HSE06": 0.78, "r2SCAN": 0.05, "r2SCAN_in_the_large_cell": 0.05}, "below_conduction_band_in_HSE06_eV": 2.42}, {"transition": "(0/-1)", "above_valence_band_eV": {"HSE06": 0.67, "r2SCAN": 0.16, "r2SCAN_in_the_large_cell": 0.14}, "below_conduction_band_in_HSE06_eV": 2.52}]}}, "states": [{"method": "HSE06", "charge": 2, "stable_for_fermi_levels_eV": [0.0, 0.47], "net_spin_μB": 0, "structure": "One Ga lies between the sites, with 3 N at 1.86 to 2.16 Å, 1 S at 2.14 Å and 2 Ga at 2.61 Å. One S lies between the sites, with 1 N at 1.71 Å and 4 Ga at 2.14 to 2.56 Å. One F lies 0.85 Å from a 4-fold site of N, with 3 Ga at 1.92 to 2.21 Å and 1 S at 2.32 Å. A 4-fold site of Ga is empty, 1.05 Å from the Ga, 1.16 Å from the S and 2.76 Å from the F.", "energy_eV": {"HSE06": -1324.47}, "of_which_Kumagai_Oba_correction_eV": 0.863, "nearest_atoms": ["Ga -1.08 0.62 -0.55", "S 0.22 -0.12 0.98", "F 1.51 -0.88 -0.80", "N -0.51 0.29 2.47", "N -2.49 -0.59 -0.44", "N -0.73 2.45 -0.43", "Ga 0.99 -0.57 -2.62", "N -0.68 0.40 -2.66", "Ga 0.93 -2.54 0.52", "Ga 2.67 0.46 0.53", "Ga 1.14 -0.66 3.19", "Ga -0.64 2.43 -2.38", "Ga -2.42 -0.65 -2.39", "N 2.52 -3.31 -0.24", "N 4.13 -0.53 -0.23", "N 0.93 -2.43 -2.94", "N 2.57 0.41 -2.94"], "next_state_found": {"method": "HSE06", "higher_by_eV": {"HSE06": 0.08}, "net_spin_μB": 0, "structure": "One F lies 0.70 Å from a 4-fold site of N, with 2 Ga at 1.93 Å and 1 S at 2.31 Å. One S lies between the sites, with 1 N at 1.73 Å and 4 Ga at 2.13 to 2.68 Å. Those two atoms are 2.31 Å apart. Of the host's other atoms, these have drawn apart: Ga–N from 1.95 to 2.87 Å."}}, {"method": "HSE06", "charge": 1, "stable_for_fermi_levels_eV": null, "net_spin_μB": 1, "structure": "One S lies on a 4-fold site of N, with 4 Ga at 2.24 to 2.28 Å and 1 F at 2.72 Å. One F lies between the sites, with 3 Ga at 1.84 to 2.32 Å and 2 N at 2.22 to 2.39 Å. Those two atoms are 2.72 Å apart. Of the host's other atoms, these have drawn apart: Ga–N from 1.95 to 2.91 Å. Its largest moments, in μB, are 0.83 on N.", "energy_eV": {"HSE06": -1323.549}, "of_which_Kumagai_Oba_correction_eV": 0.27}, {"method": "HSE06", "charge": 0, "stable_for_fermi_levels_eV": [0.47, 3.2], "net_spin_μB": 0, "structure": "One S lies on a 4-fold site of N, with 4 Ga at 2.18 to 2.33 Å and 1 F at 2.34 Å. One F lies between the sites, with 3 Ga at 1.98 to 2.06 Å, 1 S at 2.34 Å and 5 N at 2.35 to 2.45 Å. Those two atoms are 2.34 Å apart.", "energy_eV": {"HSE06": -1323.536}, "of_which_Kumagai_Oba_correction_eV": 0, "nearest_atoms": ["S 0.86 0.49 0.63", "F -0.86 -0.49 -0.63", "Ga -0.88 -2.32 -1.40", "Ga -2.45 0.39 -1.40", "Ga 0.68 0.39 -1.69", "Ga 2.63 1.52 1.35", "Ga 0.70 -1.69 1.28", "Ga -1.11 1.45 1.28", "N -2.61 0.46 0.62", "N -0.91 -2.48 0.61", "N -2.54 -1.46 -2.10", "N -0.91 1.42 -2.15", "N 0.78 -1.49 -2.15", "Ga -2.46 -1.42 1.20"], "next_state_found": {"method": "HSE06", "higher_by_eV": {"HSE06": 0.1}, "net_spin_μB": 0, "structure": "One S lies on a 4-fold site of N, with 4 Ga at 2.21 to 2.32 Å and 1 F at 2.47 Å. One F lies between the sites, with 4 Ga at 1.98 to 2.55 Å, 5 N at 2.33 to 2.45 Å and 1 S at 2.47 Å. Those two atoms are 2.47 Å apart."}}], "search": {"charges_tried": [-2, -1, 0, 1, 2, 3, 4], "r2SCAN_relaxations_in_the_small_cell": 426, "r2SCAN_relaxations_in_the_main_cell": 29, "HSE06_relaxations": 11}, "host_crystal": {"lattice": "relaxed in r²SCAN", "primitive_cell_Å": ["3.1830 0.0000 0.0000", "-1.5915 2.7566 0.0000", "0.0000 0.0000 5.1833"], "atoms_Å": ["Ga 0.0000 1.8377 0.0001", "Ga 1.5915 0.9189 2.5917", "N 0.0000 1.8377 1.9530", "N 1.5915 0.9189 4.5447"], "static_permittivity_in_r2SCAN_xx_yy_zz": [9.6, 9.6, 10.6], "supercells": {"small": {"atoms": 72, "nearest_image_Å": 9.9}, "main": {"atoms": 156, "nearest_image_Å": 12.6, "matrix": [[3, -1, 1], [-2, -3, 2], [1, -2, -2]], "k_point": [0.23, 0.27, 0.25]}, "large": {"atoms": 312, "nearest_image_Å": 16.4}}}, "notes_on_the_results": {"notes_with_values_in_HSE06_unless_they_name_another_method": ["S_N–F_i(+2) has more of the host's atoms off their sites than at 0, so its further carriers may be held by the rearranged host as much as by the defect.", "In r²SCAN, at some Fermi levels, the atoms of F_i are lower as another defect of charge +2, which isn't counted. There: One N lies between the sites, with 1 N at 1.38 Å and 2 Ga at 1.82 to 2.11 Å. One F lies 0.53 Å from a 4-fold site of N, with 4 Ga at 2.00 to 2.55 Å and 1 N at 2.40 Å. Those two atoms are 2.40 Å apart. Of the host's other atoms, these have drawn apart: N–Ga from 1.95 to 2.65 Å. Its largest moments, in μB, are 0.63 on N and 0.22 on N."]}, "run_times": ["search of many r²SCAN relaxations, four at a time, in the small cell, 11 runs (72 to 73 atoms): 372 to 2,188 s each on 16 vCPUs (AMD EPYC).", "r²SCAN relaxation, in the main cell, 30 runs: 49 to 261 s each on 8 vCPUs (AMD EPYC, Intel Xeon).", "HSE06 band edges, in the primitive cell (4 atoms): 11 s on 32 vCPUs (AMD EPYC).", "r²SCAN band edges, in the primitive cell, 2 runs (4 atoms): 6 to 9 s each on 32 vCPUs (AMD EPYC).", "HSE06 relaxation, in the main cell, 12 runs: 6 to 21 s each on one H100.", "r²SCAN relaxation, in the large cell: 58 s on 32 vCPUs (AMD EPYC).", "r²SCAN relaxation, in the large cell, 2 runs: 5 to 6 s each on one H100."]}